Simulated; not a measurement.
{"formula": "CdS", "space_group": "P6_3mc", "property": "a dopant's or impurity's charge states, levels and formation energy", "of": {"defect": "C on S's site"}, "series": ["Guests on S's site in CdS (P6_3mc)", "C on S's site in different crystals"], "results": {"r²SCAN+rVV10": {"method": {"name": "r²SCAN+rVV10 supercell at one k-point, searched from several starting structures in PBEsol, corrected for its size, and set against HSE06's band edges, with the energies of the states that are stable or nearly so from a larger supercell of 96 atoms", "program": "VASP 6.6.1 for the supercells and the alignment of the band edges, and our DFT code for the host's permittivities, gap in HSE06 and competing phases, with our own scripts for the search, the relaxations and the size correction", "known_error": "As it's run here, against 16 measured levels of s and p elements on a site (12 in Si or Ge), this method was 0.09 eV off on average, or 7% of the gap (34% at worst), where guessing mid-gap is 31% off. That passed our mark. It gave no value for 2 more. The tests of the method as it's run here weren't blind: the calculation, and our rules for which values count, were refined after results on those cases had been seen, though nothing was fitted to them. Formation energies were checked only for 8 interstitial 3d metals in Si, and were 0.43 eV (16%) from measured ones on average, and mostly too low.", "formation_energies": "They are VASP's, all raised by 0.11 eV, which is our DFT code's difference from it on single points at a charge of 0, each with its own elements. That is because VASP's PAW files here are lighter."}, "values": {"host_band_gap_in_HSE06_eV": 2.23, "stable_charges": [3, 2, 0, -1, -2], "further_charges_may_be_stable": true, "transition_levels": [{"charges": "+3/+2", "above_valence_band_eV": 0.39, "below_conduction_band_eV": 1.84}, {"charges": "+2/0", "above_valence_band_eV": 0.62, "below_conduction_band_eV": 1.6}, {"charges": "0/-1", "above_valence_band_eV": 1.15, "below_conduction_band_eV": 1.08}, {"charges": "-1/-2", "above_valence_band_eV": 2.05, "below_conduction_band_eV": 0.18}], "formation_energy_with_fermi_level_at_valence_band_top_eV": {"+3": 3.34, "+2": 3.73, "+1": 4.5, "0": 4.98, "-1": 6.13, "-2": 8.18}, "formation_energy_with_fermi_level_in_mid_gap_eV": 4.98, "growth_for_these_energies": {"favours_the_defect": "most", "chemical_potentials_from_elements_at_0_K_eV": {"C": 0.0, "S": -1.57}, "in_equilibrium_with": ["elemental C", "elemental Cd"]}, "unpaired_electrons": {"+3": 1, "+2": null, "0": 2, "-1": 1, "-2": 0}, "capture_of_a_carrier": {"charge_before": -1, "captures": "hole", "zero_phonon_line_eV": 1.15, "relaxation_energy_eV": 0.41, "mean_phonon_energy_meV": null, "huang_rhys_factor": null, "classical_barrier_to_nonradiative_capture_eV": 0.33, "emission_peak_if_radiative_eV": 0.74, "emission_width_at_300_K_eV": null}}, "bader_charges": {"method": "Bader's partition of r²SCAN+rVV10's density in our DFT code, on VASP's structures and spins, in units of e. They are usually much smaller than formal charges.", "by_the_cell's_charge": {"+3": {"guest": -0.95, "atom_that_it_replaces": -0.94, "nearest_neighbours": [{"element": "S", "count": 1, "mean_charge": 0.45, "in_the_perfect_crystal": -0.94}]}, "+2": {"guest": -0.61, "atom_that_it_replaces": -0.94, "nearest_neighbours": [{"element": "S", "count": 1, "mean_charge": -0.22, "in_the_perfect_crystal": -0.94}]}, "0": {"guest": -0.91, "atom_that_it_replaces": -0.94, "nearest_neighbours": [{"element": "Cd", "count": 4, "mean_charge": 0.92, "in_the_perfect_crystal": 0.94}]}, "−1": {"guest": -1.08, "atom_that_it_replaces": -0.94, "nearest_neighbours": [{"element": "Cd", "count": 4, "mean_charge": 0.87, "in_the_perfect_crystal": 0.94}]}, "−2": {"guest": -1.22, "atom_that_it_replaces": -0.94, "nearest_neighbours": [{"element": "Cd", "count": 4, "mean_charge": 0.8, "in_the_perfect_crystal": 0.94}]}}}, "second_code": {"method": "Our DFT code repeated the stable states in r²SCAN+rVV10 as single points on VASP's structures and spins, with its own PAW files and its own energies of the elements. It then searched each for a lower electronic state, with the spin free and the atoms held. The structures, the band edges, any change in a larger supercell and any hydrogen-like estimate are taken from the first calculation, so those aren't checked.", "levels_above_valence_band": {"(+3/+2)": {"VASP_eV": 0.39, "dft_eV": 0.4, "difference_as_percent_of_the_gap": 0.5}, "(+2/0)": {"VASP_eV": 0.62, "dft_eV": 0.67, "difference_as_percent_of_the_gap": 1.8}, "(0/−1)": {"VASP_eV": 1.15, "dft_eV": 1.14, "difference_as_percent_of_the_gap": -0.2}, "(−1/−2)": {"VASP_eV": 2.05, "dft_eV": 2.02, "difference_as_percent_of_the_gap": -1.3}}, "formation_energy_from_the_elements_in_mid_gap": {"VASP_eV": 6.45, "dft_eV": 6.55, "difference_as_percent": 1.6}, "search_by_charge": {"+3": "It found no state more than 0.05 eV lower.", "+2": "It found no state more than 0.05 eV lower.", "0": "It found no state more than 0.05 eV lower.", "−1": "It found no state more than 0.05 eV lower.", "−2": "It found no state more than 0.05 eV lower."}}, "g0w0": {"method": "Our DFT code ran G₀W₀ from r²SCAN, without spin–orbit coupling, on the host's own cell, with a k-mesh of 4×4×3, and on the defect's closed shells, with the supercell's 48 sites and one k-point. A closed shell's quasiparticle gives the level with the atoms held, and our own code corrects that for the cell's size, taking its charge as a point. VASP's energy of the relaxation that follows is added where an electron leaves, and subtracted where one arrives. A level that takes several electrons at once is the mean of its steps. These levels weren't converged in the cell's size or checked against measurements, and a d or f level can depend strongly on the functional from which G₀W₀ starts.", "host's_gap_eV": 2.5, "levels": {"(+3/+2)": {"r²SCAN+rVV10's_level_as_percent_of_HSE06's_gap": 17, "G₀W₀'s_level_above_its_valence_band_eV": 0.39, "as_percent_of_its_gap": 15, "steps": [{"from_charge": 2, "to_charge": 3, "G₀W₀'s_level_with_the_atoms_held_eV": -0.1, "r²SCAN+rVV10's_relaxation_energy_eV": 0.5, "change_in_a_larger_supercell_eV": -0.02}]}, "(−1/−2)": {"r²SCAN+rVV10's_level_as_percent_of_HSE06's_gap": 92, "G₀W₀'s_level_above_its_valence_band_eV": 2.26, "as_percent_of_its_gap": 90, "steps": [{"from_charge": -2, "to_charge": -1, "G₀W₀'s_level_with_the_atoms_held_eV": 1.8, "r²SCAN+rVV10's_relaxation_energy_eV": 0.45, "change_in_a_larger_supercell_eV": 0.01}]}}}}, "HSE06": {"method": {"name": "HSE06 supercell at one k-point, with the atoms relaxed from where r²SCAN+rVV10 left them after a search in PBEsol, and corrected for its size, with r²SCAN+rVV10's changes of energy in a larger supercell of 96 atoms", "program": "Our DFT code, after the semilocal runs in VASP 6.6.1, with our own scripts for the search, the relaxations and the size correction", "known_error": "As it's run here, against 18 measured levels of s and p elements on a site (13 in Si or Ge), this method was 0.08 eV off on average, or 9% of the gap (36% at worst), and mostly too high, where guessing mid-gap is 32% off. That passed our mark. The tests of the method as it's run here weren't blind: the calculation, and our rules for which values count, were refined after results on those cases had been seen, though nothing was fitted to them."}, "values": {"host_band_gap_eV": 2.23, "stable_charges": [3, 2, 0, -1, -2], "further_charges_may_be_stable": true, "transition_levels": [{"charges": "+3/+2", "above_valence_band_eV": 0.43, "below_conduction_band_eV": 1.79}, {"charges": "+2/0", "above_valence_band_eV": 0.89, "below_conduction_band_eV": 1.34}, {"charges": "0/-1", "above_valence_band_eV": 1.18, "below_conduction_band_eV": 1.05}, {"charges": "-1/-2", "above_valence_band_eV": 2.01, "below_conduction_band_eV": 0.21}], "capture_of_a_carrier": {"charge_before": -1, "captures": "hole", "zero_phonon_line_eV": 1.18, "relaxation_energy_eV": 0.51, "mean_phonon_energy_meV": 23, "huang_rhys_factor": 22.4, "classical_barrier_to_nonradiative_capture_eV": 0.21, "emission_peak_if_radiative_eV": 0.66, "emission_width_at_300_K_eV": 0.4}}}, "DD-RSH-CAM": {"method": {"name": "DD-RSH-CAM supercell at one k-point, with the atoms relaxed from where r²SCAN+rVV10 left them after a search in PBEsol, and corrected for its size, with r²SCAN+rVV10's changes of energy in a larger supercell of 96 atoms", "program": "Our DFT code, after the semilocal runs in VASP 6.6.1, with our own scripts for the search, the relaxations and the size correction", "known_error": "As it's run here, against 16 measured levels of s and p elements on a site (13 in Si or Ge), this method was 0.10 eV off on average, or 10% of the gap (42% at worst), and mostly too high, where guessing mid-gap is 31% off. That passed our mark. It gave no value for 2 more. The tests of the method as it's run here weren't blind: the calculation, and our rules for which values count, were refined after results on those cases had been seen, though nothing was fitted to them."}, "values": {"host_band_gap_eV": 2.81, "stable_charges": [3, 2, 0, -1, -2], "further_charges_may_be_stable": true, "transition_levels": [{"charges": "+3/+2", "above_valence_band_eV": 0.84, "below_conduction_band_eV": 1.97}, {"charges": "+2/0", "above_valence_band_eV": 1.2, "below_conduction_band_eV": 1.61}, {"charges": "0/-1", "above_valence_band_eV": 1.68, "below_conduction_band_eV": 1.13}, {"charges": "-1/-2", "above_valence_band_eV": 2.52, "below_conduction_band_eV": 0.29}], "capture_of_a_carrier": {"charge_before": -1, "captures": "hole", "zero_phonon_line_eV": 1.68, "relaxation_energy_eV": 0.59, "mean_phonon_energy_meV": 24, "huang_rhys_factor": 24.4, "classical_barrier_to_nonradiative_capture_eV": 0.51, "emission_peak_if_radiative_eV": 1.1, "emission_width_at_300_K_eV": 0.42}}}}, "agreement": "The functionals r²SCAN+rVV10, HSE06 and DD-RSH-CAM agree that this defect can turn positive (a donor level) or negative (an acceptor level), and that it is stable at a charge of +3, +2, 0, −1 and −2. A level counts here however deep it is, and needn't dope the crystal. Further charges may be stable in each. Of the levels that can be compared, (+2/0) differs most: r²SCAN+rVV10, HSE06 and DD-RSH-CAM put it 28%, 40% and 43% of the way up their gaps, and differ by 15% of the gap. These results aren't independent: the hybrids start from r²SCAN+rVV10's structures and spins, or from each other's, and try no other charge, and r²SCAN+rVV10 takes HSE06's band edges.", "formation_energy_from_the_elements_in_mid_gap": {"about": "The guest comes from its element at 0 K, and any atom that it replaces returns to its own, so no compound limits their chemical potentials. The Fermi level is in the middle of HSE06's gap, and each method has its own lowest charge there. The elements have r²SCAN's structures and magnetic orders in each method, but for weak moments and moves worth under 0.05 eV, and any change that r²SCAN found in a larger supercell is added in each. Unless it's noted otherwise, the r²SCAN and rev-vdW-DF2 values are VASP's, shifted by our DFT code's difference from it on single points in r²SCAN. The HSE06 value comes from the same code and supercells as its levels, with no dispersion forces. The rev-vdW-DF2 value comes from single points in VASP on r²SCAN's structures and spins, at each charge within 0.5 eV of the lowest in r²SCAN. HSE06's and rev-vdW-DF2's formation energies haven't been checked against measurements. The charge in mid-gap is 0 in r²SCAN+rVV10, 0 in HSE06, −1 in rev-vdW-DF2.", "r²SCAN+rVV10": {"program": "VASP, shifted towards our DFT code", "charge": 0, "energy_eV": 6.55}, "HSE06": {"program": "our DFT code", "charge": 0, "energy_eV": 6.78, "by_charge_with_fermi_level_at_valence_band_top_eV": {"+3": 4.57, "+2": 5.01, "0": 6.78, "−1": 7.96, "−2": 9.97}}, "rev-vdW-DF2": {"program": "VASP, shifted towards our DFT code", "charge": -1, "energy_eV": 6.22}, "agreement": {"on_the_sign": "they agree", "spread_eV": 0.56, "spread_as_percent_of_the_mean_size": 9}}, "explaining_quantities": {"about": "These are for the first supercell, and the charges that came out stable, except those whose energy is only an estimate. Each functional relaxes from the last one's structure, and stops once it's predicted to gain under 8 meV more (16 in r²SCAN, after its first step), so distances may be a few hundredths of an Å off its own minimum, or still the last one's. One k-point can split bonds that should be equal, by as much as 6% for a soft centre in a narrow gap, and so a splitting of that size doesn't show a real distortion. A guest's move off its site may be false too. Orbitals are Kohn–Sham ones at the supercell's one k-point, which misses the band edges, and count from that functional's own valence-band top with no correction for the cell's charge, so they aren't transition levels. The nearest atoms needn't all be bonded.", "host_band_edges_on_r²SCAN+rVV10's_structure_with_the_mean_potentials_aligned": {"r²SCAN+rVV10": {"valence_band_top_eV": 0.0, "conduction_band_bottom_eV": 1.6}, "HSE06": {"valence_band_top_eV": -0.38, "conduction_band_bottom_eV": 1.85}}, "host_static_permittivity_in_r²SCAN_principal_values": [8.5, 8.5, 9.1], "r²SCAN+rVV10": {"moments_and_shares": "within VASP's atomic spheres", "nearest_atoms_of_the_replaced_atom_Å": {"Cd": [2.53, 2.53, 2.53, 2.54]}, "by_charge": {"+3": {"nearest_atoms_Å": {"S": [1.59], "Cd": [2.31, 2.32, 3.49]}, "guest_off_its_site_Å": 1.44, "largest_move_of_a_host_atom_Å": 1.26, "the_cell's_moment_μB": 1, "moment_on_the_guest_μB": 0.22, "highest_filled_orbital": {"eV": 0.18, "percent_on_the_guest": 27}, "lowest_empty_orbital": {"eV": 1.14, "percent_on_the_guest": 26}}, "+2": {"is_settled": false, "nearest_atoms_Å": {"S": [1.67], "Cd": [2.15, 2.28, 3.4]}, "guest_off_its_site_Å": 2.43, "largest_move_of_a_host_atom_Å": 0.62, "the_cell's_moment_μB": 0, "highest_filled_orbital": {"eV": 0.52, "percent_on_the_guest": 28}, "lowest_empty_orbital": {"eV": 1.46, "percent_on_the_guest": 57}}, "0": {"nearest_atoms_Å": {"Cd": [2.23, 2.27, 2.3, 2.32]}, "guest_off_its_site_Å": 0.06, "largest_move_of_a_host_atom_Å": 0.32, "the_cell's_moment_μB": 2, "moment_on_the_guest_μB": 0.67, "highest_filled_orbital": {"eV": -0.04, "percent_on_the_guest": 26}, "lowest_empty_orbital": {"eV": 0.95, "percent_on_the_guest": 33}}, "-1": {"no_atom_moved_in_this_functional": true, "nearest_atoms_Å": {"Cd": [2.19, 2.19, 2.2, 2.21]}, "guest_off_its_site_Å": 0.03, "largest_move_of_a_host_atom_Å": 0.41, "the_cell's_moment_μB": 1, "moment_on_the_guest_μB": 0.34, "highest_filled_orbital": {"eV": 0.41, "percent_on_the_guest": 28}, "lowest_empty_orbital": {"eV": 1.44, "percent_on_the_guest": 32}}, "-2": {"no_atom_moved_in_this_functional": true, "nearest_atoms_Å": {"Cd": [2.14, 2.14, 2.14, 2.15]}, "guest_off_its_site_Å": 0.02, "largest_move_of_a_host_atom_Å": 0.42, "the_cell's_moment_μB": 0, "highest_filled_orbital": {"eV": 0.92, "percent_on_the_guest": 30}, "lowest_empty_orbital": {"eV": 2.68, "percent_on_the_guest": 3}}}}, "HSE06": {"moments_and_shares": "Hirshfeld's and Voronoi's, in our DFT code", "nearest_atoms_of_the_replaced_atom_Å": {"Cd": [2.53, 2.53, 2.53, 2.54]}, "by_charge": {"+3": {"nearest_atoms_Å": {"S": [1.58], "Cd": [2.32, 2.33, 3.52]}, "guest_off_its_site_Å": 1.43, "largest_move_of_a_host_atom_Å": 1.26, "the_cell's_moment_μB": 1, "moment_on_the_guest_μB": 0.34, "highest_filled_orbital": {"eV": 0.21, "percent_on_the_guest": 29}, "lowest_empty_orbital": {"eV": 1.85, "percent_on_the_guest": 28}}, "+2": {"nearest_atoms_Å": {"S": [1.67], "Cd": [2.16, 2.29, 3.4]}, "guest_off_its_site_Å": 2.42, "largest_move_of_a_host_atom_Å": 0.62, "the_cell's_moment_μB": 0, "highest_filled_orbital": {"eV": 0.53, "percent_on_the_guest": 30}, "lowest_empty_orbital": {"eV": 2.31, "percent_on_the_guest": 56}}, "0": {"nearest_atoms_Å": {"Cd": [2.25, 2.29, 2.32, 2.35]}, "guest_off_its_site_Å": 0.06, "largest_move_of_a_host_atom_Å": 0.31, "the_cell's_moment_μB": 2, "moment_on_the_guest_μB": 1.15, "highest_filled_orbital": {"eV": 0.0, "percent_on_the_guest": 37}, "lowest_empty_orbital": {"eV": 1.66, "percent_on_the_guest": 46}}, "-1": {"nearest_atoms_Å": {"Cd": [2.2, 2.2, 2.21, 2.22]}, "guest_off_its_site_Å": 0.03, "largest_move_of_a_host_atom_Å": 0.41, "the_cell's_moment_μB": 1, "moment_on_the_guest_μB": 0.56, "highest_filled_orbital": {"eV": 0.46, "percent_on_the_guest": 37}, "lowest_empty_orbital": {"eV": 2.13, "percent_on_the_guest": 45}}, "-2": {"nearest_atoms_Å": {"Cd": [2.14, 2.14, 2.14, 2.14]}, "guest_off_its_site_Å": 0.02, "largest_move_of_a_host_atom_Å": 0.42, "the_cell's_moment_μB": 0, "highest_filled_orbital": {"eV": 0.93, "percent_on_the_guest": 40}, "lowest_empty_orbital": {"eV": 3.3, "percent_on_the_guest": 3}}}}, "DD-RSH-CAM": {"moments_and_shares": "Hirshfeld's and Voronoi's, in our DFT code", "nearest_atoms_of_the_replaced_atom_Å": {"Cd": [2.53, 2.53, 2.53, 2.54]}, "by_charge": {"+3": {"nearest_atoms_Å": {"S": [1.58], "Cd": [2.33, 2.35, 3.51]}, "guest_off_its_site_Å": 1.43, "largest_move_of_a_host_atom_Å": 1.26, "the_cell's_moment_μB": 1, "moment_on_the_guest_μB": 0.36, "highest_filled_orbital": {"eV": 0.2, "percent_on_the_guest": 30}, "lowest_empty_orbital": {"eV": 2.56, "percent_on_the_guest": 28}}, "+2": {"nearest_atoms_Å": {"S": [1.67], "Cd": [2.17, 2.3, 3.39]}, "guest_off_its_site_Å": 2.41, "largest_move_of_a_host_atom_Å": 0.62, "the_cell's_moment_μB": 0, "highest_filled_orbital": {"eV": 0.59, "percent_on_the_guest": 31}, "lowest_empty_orbital": {"eV": 3.04, "percent_on_the_guest": 56}}, "0": {"nearest_atoms_Å": {"Cd": [2.28, 2.32, 2.36, 2.39]}, "guest_off_its_site_Å": 0.06, "largest_move_of_a_host_atom_Å": 0.3, "the_cell's_moment_μB": 2, "moment_on_the_guest_μB": 1.23, "highest_filled_orbital": {"eV": 0.17, "percent_on_the_guest": 43}, "lowest_empty_orbital": {"eV": 2.54, "percent_on_the_guest": 46}}, "-1": {"nearest_atoms_Å": {"Cd": [2.2, 2.21, 2.22, 2.22]}, "guest_off_its_site_Å": 0.03, "largest_move_of_a_host_atom_Å": 0.41, "the_cell's_moment_μB": 1, "moment_on_the_guest_μB": 0.59, "highest_filled_orbital": {"eV": 0.59, "percent_on_the_guest": 41}, "lowest_empty_orbital": {"eV": 2.94, "percent_on_the_guest": 44}}, "-2": {"nearest_atoms_Å": {"Cd": [2.14, 2.15, 2.15, 2.15]}, "guest_off_its_site_Å": 0.02, "largest_move_of_a_host_atom_Å": 0.41, "the_cell's_moment_μB": 0, "highest_filled_orbital": {"eV": 1.08, "percent_on_the_guest": 43}, "lowest_empty_orbital": {"eV": 3.93, "percent_on_the_guest": 3}}}}}, "structure": {"host": {"relaxed_in": "r²SCAN+rVV10", "relaxed_by": "our DFT code", "cell": {"a": 4.144, "c": 6.736}, "sites": [["Cd", "2b", "1/3", "2/3", 0], ["S", "2b", "1/3", "2/3", 0.3768]], "starting_structure": "a measured one from the Crystallography Open Database"}, "defect_in_r²SCAN+rVV10": {"supercell_vectors_Å": [[8.287, 0.0, -6.736], [-4.144, 7.177, -6.736], [4.144, 7.177, 6.736]], "the_16_nearest_atoms_from_the_guest_by_charge_Å": {"+3": [["S", 0.43, -0.74, 1.34], ["Cd", 1.28, -1.16, -1.53], ["Cd", -0.81, 2.17, -0.2], ["Cd", -1.26, 0.34, 3.24], ["S", -1.03, 2.6, 2.29], ["Cd", -3.35, -1.37, -0.24], ["S", 3.4, 0.1, -1.26], ["S", 1.1, 3.55, -1.1], ["S", -2.97, -1.18, 2.2], ["S", 1.12, -3.62, -1.33], ["Cd", 3.25, 2.46, -0.42], ["S", 3.07, 2.4, 2.12], ["Cd", -0.93, 0.1, -4.43], ["S", -2.82, 3.49, -1.06], ["S", 1.2, -1.15, -4.34], ["S", -2.94, -3.6, -1.15]], "+2, not settled": [["S", -0.94, -0.67, -1.22], ["Cd", 1.64, 1.11, -0.85], ["Cd", -0.73, -0.48, 2.1], ["Cd", -3.22, 0.97, -0.53], ["Cd", -0.81, -3.32, -0.5], ["S", -2.89, 0.86, 1.91], ["S", -0.74, -3.02, 1.95], ["S", 3.51, -0.39, -1.48], ["Cd", -0.61, -0.37, -3.88], ["S", 1.47, 3.41, -1.66], ["S", -2.73, 3.19, -1.52], ["Cd", 3.42, -2.79, -0.71], ["S", 1.36, -4.02, -1.51], ["Cd", -0.66, 4.4, -0.75], ["S", -0.66, -0.43, 4.72], ["S", 3.41, -2.83, 1.82]], "0": [["Cd", -0.17, 2.09, 0.78], ["Cd", 1.85, -1.18, 0.56], ["Cd", 0.07, -0.17, -2.29], ["Cd", -1.92, -1.04, 0.78], ["S", 1.94, 3.46, 0.04], ["S", 2.01, -1.24, 3.18], ["S", -0.03, 2.22, -3.29], ["S", -2.05, -3.5, -0.02], ["S", -0.03, 2.33, 3.33], ["S", 4.07, -0.05, -0.04], ["S", -2.04, -1.23, 3.32], ["S", -2.02, -1.22, -3.34], ["S", -4.12, -0.02, 0.0], ["S", -2.1, 3.56, -0.06], ["S", 2.09, -1.28, -3.38], ["S", 2.07, -3.66, 0.0]], "-1": [["Cd", -0.13, 2.08, 0.66], ["Cd", 0.12, 0.0, -2.19], ["Cd", -1.71, -1.05, 0.91], ["Cd", 1.72, -1.22, 0.66], ["S", -4.01, -0.06, 0.05], ["S", -1.96, -1.18, -3.31], ["S", 4.02, -0.07, 0.03], ["S", 1.99, 3.53, 0.04], ["S", 2.04, -1.22, 3.29], ["S", 0.02, 2.36, 3.3], ["S", -2.05, -3.52, 0.02], ["S", -0.01, 2.34, -3.35], ["S", 2.07, -1.22, -3.38], ["S", -2.09, 3.59, -0.01], ["S", -2.06, -1.22, 3.44], ["S", 2.08, -3.66, 0.0]], "-2": [["Cd", -1.75, -1.01, 0.7], ["Cd", 0.0, 0.01, -2.14], ["Cd", 0.03, 2.02, 0.72], ["Cd", 1.75, -1.01, 0.72], ["S", -2.01, 3.56, 0.01], ["S", 0.0, 2.38, 3.34], ["S", -2.07, -3.54, 0.01], ["S", 2.09, -3.53, 0.0], ["S", -4.11, -0.03, 0.0], ["S", 2.01, -1.18, -3.39], ["S", 4.11, -0.03, 0.01], ["S", 2.06, -1.23, 3.34], ["S", -2.1, -1.2, 3.33], ["S", -2.03, -1.18, -3.38], ["S", -0.01, 2.33, -3.39], ["S", 2.03, 3.59, 0.0]]}}}, "notes": {"on all the methods": ["Charges from +3 to −2 were calculated, in a supercell of 48 atoms whose images lie 10.7 Å apart. There, at one mean-value k-point, away from Γ, VASP relaxed 88 defect structures with PBEsol, and then, with r²SCAN+rVV10, the best at each charge that the defect held. A relaxation stops, often at its first step in the second functional, once it is predicted to gain under 4 meV more in the first or 8 meV in the second (16 after its first step), and that gain is counted. One that runs out of steps may have up to 50 meV left. The size correction (after Kumagai and Oba) uses a static permittivity of 8.5 to 9.1 by axis. Of the structures in PBEsol, 40 began from random distortions, at charges of +3, +2, +1, 0, −1 and −2, and twelve of these came to no usable end. Where PBEsol left other forms near the best there, the lowest few were relaxed in r²SCAN+rVV10 too. Last, seven in PBEsol began from the best structure of a nearby charge. That stage found no clearly lower state that is counted. Since the first supercell's size can decide between close structures, three more of them, at charges of +3 and +2, were relaxed in r²SCAN+rVV10 in a larger one too. No clearly lower state came of that.", "At a charge of +2 it has moved so far that it is really an interstitial beside a vacancy.", "Only the nearest neighbours are listed, so longer bonds may be left out.", "Every value leaves out spin–orbit coupling, which in r²SCAN+rVV10 hardly changes the host's gap.", "The host was relaxed with its symmetry kept. On a coarser k-mesh that both codes took, VASP's gap with the supercell's PAW files differs from our DFT code's in HSE06 by −0.007 eV (−0.3%), and in DD-RSH-CAM by +0.011 eV (+0.4%).", "DD-RSH-CAM's share of exact exchange comes from the electronic permittivity in r²SCAN, and wasn't made self-consistent. Fitted to the screening in the random-phase approximation on r²SCAN's bands, its inverse range is 1.25 Å⁻¹.", "The search can still miss a lower structure. In 91 settled defects of a random sample, twelve further random starting structures at each charge that they held lowered the least energy at some Fermi level by over 0.1 eV in 11, in r²SCAN's first supercell. The median of those falls was 0.4 eV (17% of the gap), and the largest 1.9 eV. Counting unstable charges too, 27 of 424 states fell by over 0.1 eV. This record's values include no such further random structures.", "To scale any error here, 0.1 eV is 4.5% of this crystal's gap in HSE06. The tests and other runs of ours that the methods' notes cite mostly used earlier builds of the programs."], "on r²SCAN+rVV10": ["Aligned by the mean electrostatic potential, HSE06's valence-band top lies 0.38 eV below r²SCAN+rVV10's, and its conduction-band bottom 0.25 eV above r²SCAN+rVV10's, whose gap is 1.60 eV with the supercell's settings. Unless it is said below, a deep level stays put while those edges move, so its depth changes by that edge's shift.", "With r²SCAN+rVV10, VASP also relaxed the states that are stable or nearly so in a larger supercell, of 96 atoms whose images lie 13.5 Å apart, and corrected them likewise. That changed their energies by +0.12 eV at +3, +0.10 eV at +2, 0.00 eV at +1, +0.02 eV at 0, 0.00 eV at −1, +0.01 eV at −1 with the hole trapped and +0.01 eV at −2. The results include those changes, while the structures and the relaxation that follows a capture are the first cell's. Any other charge takes the change of the nearest one that was repeated without a trapped carrier. Counting from the valence-band top, the first cell alone gave (+3/+2) at 0.41 eV; (+2/0) at 0.67 eV; (0/−1) at 1.16 eV; (−1/−2) at 2.04 eV.", "The level (+2/0) takes more than one electron at once (negative U), and there the charge +1 lies 0.15 eV higher.", "At a charge of −2, it has 4 Cd at 2.14 Å, where S had 4 Cd at 2.53 Å. At a charge of −1, with one unpaired electron and 55% of the atoms' spin on one C, it has 4 Cd at 2.20 Å, where S had 4 Cd at 2.53 Å. At a charge of 0, with two unpaired electrons and 57% of the atoms' spin on one C, it has 4 Cd at 2.23 to 2.32 Å, where S had 4 Cd at 2.53 Å. At a charge of +2, it has 1 S at 1.67 Å and 2 Cd at 2.15 to 2.28 Å, where S had 4 Cd at 2.53 Å (of which 2 Cd are now 4.91 Å away), and lies 2.4 Å off the site. At a charge of +3, with one unpaired electron and 64% of the atoms' spin on one C and one S, it has 1 S at 1.59 Å and 2 Cd at 2.32 Å, where S had 4 Cd at 2.53 Å (of which 2 Cd are now 3.63 to 4.53 Å away), and lies 1.4 Å off the site, and one Cd atom has moved 1.3 Å off its site.", "At a charge of −1 the defect can capture a hole from the valence-band top, which frees 1.15 eV. The atoms then move, by 4.7 amu^½ Å in mass-weighted distance, and give 0.41 eV to phonons, so the emission peaks at 0.74 eV. Of that relaxation, 0.11 eV is the correction for the cell's size, mostly for the ions' polarisation beyond it. The motion and its forces are only those within the cell. The two states' parabolas cross 0.33 eV up, which is the classical barrier to capture without light. Any error in HSE06's gap passes into these energies. With the atoms held, the captured hole's level lies near its band as the supercell's own run has that, which needn't be at the edge from which these energies count. So it may be mixed with that band's states, which would weaken the forces, and the phonons' energy, the Huang–Rhys factor and any emission's width aren't settled. In our tests of an earlier version of this method in GaN, emission peaks were 0.15 to 0.9 eV too low, or 4 to 26% of its gap.", "The spin isn't settled, since in the first supercell, with two unpaired electrons the charge of +2 lies only about 0.07 eV higher than with none. That near the conduction-band bottom, and at so high a charge, (−1/−2) may not lie in the gap at all, given the error of the correction for the cell's size. The search stops at a charge of +3, though the defect may have more electrons to lose. So a level may be missing, and the formation energy too high where the Fermi level is low. Runs beyond it were made, but some didn't settle or moved atoms too far out for this cell.", "The level (−1/−2) lies inside r²SCAN's own conduction band, and would leave the gap if it moved with that edge to HSE06's.", "The chemical potentials rest on energies at 0 K in r²SCAN+rVV10, by our DFT code, of the elements, the host and any competing phases, each relaxed within its symmetry and searched for lower magnetic states in small cells. Those phases were picked from lists of known and predicted crystals by earlier calculations and learned potentials' estimates, so one may have been missed. Unmeasured cells that seem to be only the host with a little of the guest weren't counted."], "on HSE06": ["Our DFT code then relaxed the perfect cell and nine of the defect's structures in HSE06, on the same lattice but without dispersion forces. The perfect cell's atoms hardly moved. The valence-band top and the gap of 2.23 eV are HSE06's by our DFT code for the crystal's own cell, whose atoms were relaxed likewise, but on a k-mesh and with its symmetry kept. That hardly changed the gap.", "At each structure's end our DFT code searched for a lower electronic state, with the net spin free. The atoms were held in that search, so it can miss a state that is lower only once they have moved. For the states that count it found none more than 0.03 eV lower.", "With r²SCAN+rVV10, VASP also relaxed the states that are stable or nearly so in a larger supercell, of 96 atoms whose images lie 13.5 Å apart, and corrected them likewise. That changed their energies by +0.12 eV at +3, +0.10 eV at +2, 0.00 eV at +1, +0.02 eV at 0, 0.00 eV at −1 and +0.01 eV at −2. HSE06 wasn't run in that cell, and its energies at those charges are given the same changes. Any other charge takes the change of the nearest one that was repeated without a trapped carrier. Where its own hole is spread and not trapped, that state takes the change of the one without it.", "As the Fermi level rises through the gap, the defect's charge goes from +3 to +2, then 0, then −1, then −2. (+3/+2) lies 0.43 eV above the valence-band top and 1.79 eV below the conduction-band bottom. (+2/0) lies 0.89 eV above the valence-band top and 1.34 eV below the conduction-band bottom. It takes more than one electron at once (negative U), and there the charge +1 lies 0.30 eV higher. (0/−1) lies 1.18 eV above the valence-band top and 1.05 eV below the conduction-band bottom. (−1/−2) lies 2.01 eV above the valence-band top and 0.21 eV below the conduction-band bottom.", "Counting from the valence-band top, the study from r²SCAN+rVV10's energies, in the same gap, has (+3/+2) at 0.39 eV; (+2/0) at 0.63 eV; (0/−1) at 1.15 eV; (−1/−2) at 2.05 eV.", "At a charge of −2, it has 4 Cd at 2.14 Å, where S had 4 Cd at 2.53 Å. At a charge of −1, with one unpaired electron and 55% of the atoms' spin on one C, it has 4 Cd at 2.21 Å, where S had 4 Cd at 2.53 Å. At a charge of 0, with two unpaired electrons and 57% of the atoms' spin on one C, it has 4 Cd at 2.25 to 2.35 Å, where S had 4 Cd at 2.53 Å. At a charge of +2, it has 1 S at 1.67 Å and 2 Cd at 2.16 to 2.29 Å, where S had 4 Cd at 2.53 Å (of which 2 Cd are now 4.89 to 4.91 Å away), and lies 2.4 Å off the site. At a charge of +3, with one unpaired electron and 64% of the atoms' spin on one C and one S, it has 1 S at 1.58 Å and 2 Cd at 2.33 Å, where S had 4 Cd at 2.53 Å (of which 2 Cd are now 3.69 to 4.55 Å away), and lies 1.4 Å off the site, and one S atom has moved 1.3 Å towards the defect's site.", "The defect's own relaxation in HSE06 gained 0.03 eV at +3, 0.01 eV at +2, 0.05 eV at +1, 0.02 eV at 0, 0.01 eV at −1 and 0.00 eV at −2.", "At a charge of −1 the defect can capture a hole from the valence-band top, which frees 1.18 eV. The atoms then move, by 5.0 amu^½ Å in mass-weighted distance, and give 0.51 eV to phonons, so the emission peaks at 0.66 eV. Of that relaxation, 0.12 eV is the correction for the cell's size, mostly for the ions' polarisation beyond it. The motion and its forces are only those within the cell. By the forces that set off that motion, the phonons' mean energy is 23 meV, and so the Huang–Rhys factor is 22. That makes the band 0.26 eV wide at half its height in the cold, and 0.40 eV at 300 K. The two states' parabolas cross 0.21 eV up, which is the classical barrier to capture without light. Any error in HSE06's gap passes into these energies. Stiff modes rule the phonons' mean energy, so the Huang–Rhys factor is a lower bound. This hybrid's light, as it's calculated here, wasn't checked against measurement.", "That near the conduction-band bottom, and at so high a charge, (−1/−2) may not lie in the gap at all, given the error of the correction for the cell's size. The search stops at a charge of +3, though the defect may have more electrons to lose. So a level may be missing where the Fermi level is low. Runs beyond it were made, but some didn't settle or moved atoms too far out for this cell.", "The search can miss holes that are trapped on separate anions, and the hybrid was given a further start for them only where its notes say so, on one choice of atoms. So a state with several holes may lie lower than any here, by some tenths of an eV or more, which would move or add levels on the valence band's side."], "on DD-RSH-CAM": ["Our DFT code then relaxed the perfect cell and nine of the defect's structures in DD-RSH-CAM, on the same lattice but without dispersion forces. The perfect cell's atoms hardly moved. The valence-band top and the gap of 2.81 eV are DD-RSH-CAM's by our DFT code for the crystal's own cell, whose atoms were relaxed likewise, but on a k-mesh and with its symmetry kept. That hardly changed the gap. DD-RSH-CAM's share of exact exchange falls from 100% at short range to 18% at long range, which is the inverse of the crystal's electronic permittivity, and is half way between at 0.4 Å.", "At each structure's end our DFT code searched for a lower electronic state, with the net spin free. The atoms were held in that search, so it can miss a state that is lower only once they have moved. For the states that count it found none more than 0.03 eV lower.", "With r²SCAN+rVV10, VASP also relaxed the states that are stable or nearly so in a larger supercell, of 96 atoms whose images lie 13.5 Å apart, and corrected them likewise. That changed their energies by +0.12 eV at +3, +0.10 eV at +2, 0.00 eV at +1, +0.02 eV at 0, 0.00 eV at −1 and +0.01 eV at −2. DD-RSH-CAM wasn't run in that cell, and its energies at those charges are given the same changes. Any other charge takes the change of the nearest one that was repeated without a trapped carrier. Where its own hole is spread and not trapped, that state takes the change of the one without it.", "As the Fermi level rises through the gap, the defect's charge goes from +3 to +2, then 0, then −1, then −2. (+3/+2) lies 0.84 eV above the valence-band top and 1.97 eV below the conduction-band bottom. (+2/0) lies 1.20 eV above the valence-band top and 1.61 eV below the conduction-band bottom. It takes more than one electron at once (negative U), and there the charge +1 lies 0.11 eV higher. (0/−1) lies 1.68 eV above the valence-band top and 1.13 eV below the conduction-band bottom. (−1/−2) lies 2.52 eV above the valence-band top and 0.29 eV below the conduction-band bottom.", "Counting from the valence-band top, the study from r²SCAN+rVV10's energies, in HSE06's gap of 2.2 eV, has (+3/+2) at 0.39 eV; (+2/0) at 0.63 eV; (0/−1) at 1.15 eV; (−1/−2) at 2.05 eV. That puts (+3/+2) 1.84 eV, (+2/0) 1.60 eV, (0/−1) 1.08 eV and (−1/−2) 0.18 eV below HSE06's conduction-band bottom.", "At a charge of −2, it has 4 Cd at 2.15 Å, where S had 4 Cd at 2.53 Å. At a charge of −1, with one unpaired electron and 57% of the atoms' spin on one C, it has 4 Cd at 2.21 Å, where S had 4 Cd at 2.53 Å. At a charge of 0, with two unpaired electrons and 62% of the atoms' spin on one C, it has 4 Cd at 2.28 to 2.39 Å, where S had 4 Cd at 2.53 Å. At a charge of +2, it has 1 S at 1.67 Å and 2 Cd at 2.17 to 2.30 Å, where S had 4 Cd at 2.53 Å (of which 2 Cd are now 4.88 to 4.91 Å away), and lies 2.4 Å off the site. At a charge of +3, with one unpaired electron and 66% of the atoms' spin on one C and one S, it has 1 S at 1.58 Å and 2 Cd at 2.34 Å, where S had 4 Cd at 2.53 Å (of which 2 Cd are now 3.68 to 4.56 Å away), and lies 1.4 Å off the site, and one S atom has moved 1.3 Å towards the defect's site.", "The defect's own relaxation in DD-RSH-CAM gained 0.03 eV at +3, 0.02 eV at +2, 0.08 eV at +1, 0.05 eV at 0, 0.01 eV at −1 and 0.01 eV at −2.", "At a charge of −1 the defect can capture a hole from the valence-band top, which frees 1.68 eV. The atoms then move, by 5.5 amu^½ Å in mass-weighted distance, and give 0.59 eV to phonons, so the emission peaks at 1.10 eV. Of that relaxation, 0.12 eV is the correction for the cell's size, mostly for the ions' polarisation beyond it. The motion and its forces are only those within the cell. By the forces that set off that motion, the phonons' mean energy is 24 meV, and so the Huang–Rhys factor is 24. That makes the band 0.28 eV wide at half its height in the cold, and 0.42 eV at 300 K. The two states' parabolas cross 0.51 eV up, which is the classical barrier to capture without light. Any error in DD-RSH-CAM's gap passes into these energies. Stiff modes rule the phonons' mean energy, so the Huang–Rhys factor is a lower bound. This hybrid's light, as it's calculated here, wasn't checked against measurement.", "That near the conduction-band bottom, and at so high a charge, (−1/−2) may not lie in the gap at all, given the error of the correction for the cell's size. The search stops at a charge of +3, though the defect may have more electrons to lose. So a level may be missing where the Fermi level is low. Runs beyond it were made, but some didn't settle or moved atoms too far out for this cell.", "The search can miss holes that are trapped on separate anions, and the hybrid was given a further start for them only where its notes say so, on one choice of atoms. So a state with several holes may lie lower than any here, by some tenths of an eV or more, which would move or add levels on the valence band's side."]}, "run_times": ["HSE06 single point, with a search for lower states, in our DFT code (48 atoms): 13 s on one H100.", "HSE06 relaxation, with a search for lower states, in our DFT code (48 atoms): 13 s on one H200.", "HSE06 band edges of the host in our DFT code (4 atoms): 8 s on 16 vCPUs (AMD EPYC).", "HSE06 relaxation of the host's own cell in our DFT code (4 atoms): 7 s on 8 vCPUs (AMD EPYC).", "HSE06 relaxation, with a search for lower states, in our DFT code, 9 runs (48 atoms): 283 to 1,693 s each on 8 vCPUs (AMD EPYC, Intel Xeon).", "DD-RSH-CAM single point, with a search for lower states, in our DFT code (48 atoms): 29 s on one H100.", "DD-RSH-CAM relaxation, with a search for lower states, in our DFT code (48 atoms): 11 s on one H200.", "DD-RSH-CAM band edges of the host in our DFT code (4 atoms): 9 s on 16 vCPUs (AMD EPYC).", "DD-RSH-CAM relaxation of the host's own cell in our DFT code (4 atoms): 24 s on 8 vCPUs (Intel Xeon).", "DD-RSH-CAM relaxation, with a search for lower states, in our DFT code, 9 runs (48 atoms): 677 to 3,805 s each on 8 vCPUs (AMD EPYC, Intel Xeon).", "HSE06 single point, with a search for lower states, in our DFT code (48 atoms): 356 s on 8 vCPUs (AMD EPYC).", "DD-RSH-CAM single point, with a search for lower states, in our DFT code (48 atoms): 691 s on 8 vCPUs (AMD EPYC).", "HSE06 single point of a reference in our DFT code, 2 runs (4 to 32 atoms): 16 to 67 s each on 8 vCPUs (AMD EPYC).", "r²SCAN+rVV10 single point, with a search for lower states, in our DFT code, 6 runs (48 atoms): 30 to 399 s each on 8 vCPUs (AMD EPYC, Intel Xeon).", "r²SCAN+rVV10 single point of a reference in our DFT code, 2 runs (4 to 32 atoms): 4 to 6 s each on 8 vCPUs (AMD EPYC).", "G₀W₀ of the host in our DFT code (4 atoms): 8 s on 16 vCPUs (AMD EPYC).", "G₀W₀ of a doped supercell in our DFT code, 2 runs (48 atoms): 65 to 205 s each on 16 vCPUs (Intel Xeon)."]}